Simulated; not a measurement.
{"formula": "Na2InPuBr6", "space_group": "R3", "property": "orbital make-up of the electronic states", "method": {"name": "r²SCAN+U (U = 1 eV on Pu), with Löwdin's projections of the states", "program": "dft", "known_error": "We haven't tested it with a U on an f shell, and without a U another choice of orbitals often changes a share by 10 to 60% of itself, and typically moves a centre by 0.1 eV, or by 0.3 for an early metal's d and 0.7 for a metal's p."}, "notes": ["The DFT code projects the states on free atoms' orbitals, made orthogonal by Löwdin's method, and our own script averages over energy, so counts and shares are approximate.", "A shell's centre is the mean energy of the middle 80% of its filled states, over all its element's atoms, and its marks are the means around their 10% and 90% points. Its count includes its share of the bonds, so a formally empty shell has one too.", "Energies are from the valence-band top, and states are counted down to −12 eV, or −17 for In 5s, In 5p, Pu 6d and Br 4p. A shell may have gaps between its marks, so its centre is a mean and needn't be a level. Weight in a distant band can pull a mark far out, and the centre too.", "The U lowers the filled states of the shell that it acts on and raises the empty ones, so these figures depend on its size.", "In reality the 5f states of Pu are much changed by spin–orbit coupling and by correlation, which are left out, so their figures are only a rough guide.", "The shares of the highest filled and the lowest empty state are means over any states that are degenerate with them. Those within 0.3 eV can differ, since a flatter band nearby can outweigh that state.", "The rest of the states lies in shells that aren't named, such as most elements' outer s, or in no orbital, as between the atoms. Most metals' empty p shells aren't projected on, so their neighbours' counts and shares take in part of that weight.", "The d shell of Pu is wide enough to take in part of the neighbours' states, so its weight in the filled states can be too high.", "These states are calculated without spin–orbit coupling, which would split Br 4p and In 5p.", "The remaining notes are on the crystal's structure and ground state.", "r²SCAN+U can choose the wrong magnetic order, or give one to a crystal that really has none."], "caution": "The crystal's structure or ground state is in some doubt; see the notes after the results.", "structure": {"cell": {"a": 7.564, "c": 20.65}, "sites": [["Na", "3a", 0, 0, 0], ["Na", "3a", 0, 0, 0.486], ["In", "3a", 0, 0, 0.1966], ["Pu", "3a", 0, 0, 0.6793], ["Br", "9b", -0.0018, 0.3422, 0.4172], ["Br", "9b", 0.0188, 0.6179, 0.2554]], "relaxed_in": "r²SCAN+U (U = 1 eV on Pu)", "starting_structure": "a calculated one from the Alexandria database"}, "values": {"filled_shells": {"In 5s": {"electrons_per_atom": 1.9, "centre_eV": -2.24, "lower_mark_eV": -4.2, "upper_mark_eV": -0.2}, "In 5p": {"electrons_per_atom": 0.8, "centre_eV": null, "lower_mark_eV": null, "upper_mark_eV": -1.8}, "Pu 6d": {"electrons_per_atom": 1.8, "centre_eV": null, "lower_mark_eV": null, "upper_mark_eV": -2.0}, "Pu 5f": {"electrons_per_atom": 5.2, "centre_eV": -0.88, "lower_mark_eV": -2.2, "upper_mark_eV": -0.3}, "Br 4p": {"electrons_per_atom": 5.5, "centre_eV": -2.27, "lower_mark_eV": -3.3, "upper_mark_eV": -1.4}}, "shares_within_0.3_eV_of_the_valence_band_top_percent": {"Br 4p": 43, "In 5s": 34, "Pu 5f": 18, "Pu 6d": 2, "the rest": 2}, "shares_within_0.3_eV_of_the_conduction_band_bottom_percent": {"Pu 5f": 92, "Br 4p": 6, "the rest": 1}, "shares_of_the_highest_filled_state_percent": {"Br 4p": 47, "In 5s": 34, "Pu 5f": 15, "Pu 6d": 1, "the rest": 3}, "shares_of_the_lowest_empty_state_percent": {"Pu 5f": 93, "Br 4p": 5, "the rest": 1}, "other_spins_edge_below_the_valence_band_top_eV": 0.14, "other_spins_edge_above_the_conduction_band_bottom_eV": 1.72, "top_and_bottom_have_opposite_spins": false}, "ground_state": {"method": "r²SCAN+U", "program": "dft", "energy_above_hull_meV_per_atom": 18, "magnetic_order": "ferromagnetic", "kind_of_order_is_decided_in_this_method": false}, "notes_on_the_results": {"notes": ["Part of In 5p lies far down, among the s bands, which pull its lower mark down to −14.4 eV, and can pull its centre too, which comes out at −4.15 eV, so neither is given as a value.", "Part of Pu 6d lies far down, among the s bands, which pull its lower mark down to −14.4 eV, and can pull its centre too, which comes out at −4.83 eV, so neither is given as a value.", "The remaining notes are on the crystal's structure and ground state.", "The ground state's moments on plutonium are the spins alone, without the orbital moments that spin–orbit coupling brings. The real moments on plutonium, and their order, may be quite different, or they may vanish.", "The magnetic order is undecided, since the lowest states are too close to rank with confidence. The spins lie 7.6 Å or more apart and hardly couple, so they would be paramagnetic at all but the lowest temperatures.", "The gap depends on the order: in r²SCAN+U and on the same k-points, another state, with opposed spins and no net moment, has a gap that is 0.07 eV wider.", "An order of the f orbitals strains the crystal by up to 0.2% and shifts atoms by up to 0.04 Å, which is averaged out in the structure that is given.", "The electrons with a U may settle in several states, and this is the lowest that a search found in this cell."]}, "run_times": {"this_property": ["r²SCAN+U single point with density of states (10 atoms, 80 k-points, 720-point k-mesh for the density of states, spin-polarised): 3.8 min on 16 vCPUs (Intel Xeon)."]}}